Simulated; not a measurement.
{"material": "amorphous Zr₀.₉Er₀.₁O₁.₉₅ on 4H-SiC", "family": "amorphous insulators on GaN and silicon carbide", "design": {"channel": "4H-SiC", "host": "Zr", "guest": "Er", "share": 0.1, "nitrogen": 0}, "what": "one periodic stack of amorphous Zr₀.₉Er₀.₁O₁.₉₅ and 4H-SiC(0001), with two interfaces", "formula": "Er4Zr31C120H24O80Si120", "method": "Quenched from the melt with the learned potential PET-MAD, and partly relaxed in r²SCAN (our DFT code) with the channel's inner planes held. The barriers use this stack's line-up, HSE06 edges for the channel, and dielectric-dependent PBE0 edges for the vibrating glass. The channel is two mirrored halves, whose backs are capped with hydrogen and face each other across a gap.", "check_against_measurements": {"summary": "Barriers for holes were compared with 18 photoemission values from three groups, mostly of simple oxides on GaN. A change of insulator within one group's values was 0.63 eV off, against 1.03 eV for predicting no change, but among the metal oxides alone it was hardly better than predicting no change. Barriers for electrons failed the same check (1.6 eV off, no better than no change), and oxynitrides, the interface's own dipole and the other properties are unchecked.", "properties": {"barrier for holes": {"bar": "missed, with an error in a change of 0.63 eV, where 0.5 was allowed and predicting no change gives 1.03", "least_change_taken_as_resolved": "0.65 eV"}}, "failed": {"barrier for electrons": "an error in a change of 1.63 eV, against a bar of 0.50 and 1.60 for predicting no change"}}, "known_limit": "Against 12 measured cases on GaN and SiC, ten of this method's conduction edges were within about 0.8 eV, as often high as low. MgO's was about 3 eV too low, and that of an oxide of Al and Ti 1.5 eV too high. So a change in the barrier for electrons between insulators was no better than predicting none. Where our DFT code holds a lanthanide's 4f shell in the core, it uses pslibrary's PAW files with an added f projector. That projector was set by agreement with VASP, so a repeat in VASP isn't wholly independent.", "caveats": ["The learned potential treated Er as Y. DFT has Er with its 4f shell in the core, so the edges leave out any 4f levels.", "By our own rule, a cell is partly crystallised if its cations' strongest Bragg peak is over half a perfect crystal's. Glassy ones have 0.15 to 0.4 of it, and some lie between.", "The hybrid's gaps of these glasses can miss those of real films by about 2 eV either way. Silica's is 9.9 eV against a measured 8.9 (Afanas'ev and Stesmans, 2000), and MgO's barriers on GaN are 2.3 eV for holes and 0.1 for electrons, against a measured 1.2 and 2.8 (Supardan and colleagues, 2019)."], "quench_ps": 13.8, "partly_crystallised": false, "strongest_bragg_peak_of_the_cations": 0.408, "barriers_ev": {"electrons": 0.164, "holes": 2.244}, "r2scan_gap_at_one_k_point_ev": 2.436, "largest_force_left_ev_angstrom": 0.567, "structure_from_learned_potential": {"lattice_angstrom": [[9.228, 5.328, 0.0], [-9.228, 5.328, 0.0], [0.0, 0.0, 45.866]], "sites_fractional": [["Si", 0.0005, 0.5087, 0.5968], ["Si", 0.1723, 0.8413, 0.5972], ["Si", 0.9984, 0.0041, 0.599], ["Si", 0.1665, 0.3373, 0.5975], ["Si", 0.335, 0.6688, 0.599], ["Si", 0.3324, 0.1706, 0.5977], ["Si", 0.498, 0.5041, 0.594], ["Si", 0.6682, 0.8416, 0.5975], ["Si", 0.4996, 0.0063, 0.5989], ["Si", 0.6655, 0.3398, 0.5966], ["Si", 0.8298, 0.6696, 0.5981], ["Si", 0.8339, 0.1754, 0.5988], ["C", 0.1698, 0.6723, 0.5844], ["C", 0.3352, 0.0061, 0.5836], ["C", 0.1652, 0.1688, 0.5841], ["C", 0.3308, 0.5034, 0.5829], ["C", 0.4992, 0.8379, 0.5849], ["C", 0.4984, 0.3354, 0.583], ["C", 0.6679, 0.6735, 0.5833], ["C", 0.835, 0.0081, 0.5843], ["C", 0.6664, 0.1715, 0.5844], ["C", 0.8328, 0.5057, 0.5833], ["C", 0.9998, 0.8361, 0.5851], ["C", 0.0004, 0.34, 0.5843], ["Si", 0.1675, 0.6676, 0.5429], ["Si", 0.3337, 0.0011, 0.5427], ["Si", 0.1661, 0.1666, 0.543], ["Si", 0.3322, 0.5006, 0.5423], ["Si", 0.4996, 0.8341, 0.5433], ["Si", 0.4994, 0.3328, 0.5422], ["Si", 0.6676, 0.6684, 0.5424], ["Si", 0.8339, 0.0019, 0.5431], ["Si", 0.6665, 0.167, 0.543], ["Si", 0.8332, 0.5011, 0.5424], ["Si", 0.9998, 0.8338, 0.5432], ["Si", 0.9998, 0.3341, 0.5429], ["C", 0.1667, 0.5, 0.529], ["C", 0.3333, 0.8333, 0.529], ["C", 0.1667, 1.0, 0.529], ["C", 0.3333, 0.3333, 0.529], ["C", 0.5, 0.6667, 0.529], ["C", 0.5, 0.1667, 0.529], ["C", 0.6667, 0.5, 0.529], ["C", 0.8333, 0.8333, 0.529], ["C", 0.6667, 1.0, 0.529], ["C", 0.8333, 0.3333, 0.529], ["C", 0.0, 0.6667, 0.529], ["C", 0.0, 0.1667, 0.529], ["Si", 0.1667, 0.5, 0.4877], ["Si", 0.3333, 0.8333, 0.4877], ["Si", 0.1667, 1.0, 0.4877], ["Si", 0.3333, 0.3333, 0.4877], ["Si", 0.5, 0.6667, 0.4877], ["Si", 0.5, 0.1667, 0.4877], ["Si", 0.6667, 0.5, 0.4877], ["Si", 0.8333, 0.8333, 0.4877], ["Si", 0.6667, 1.0, 0.4877], ["Si", 0.8333, 0.3333, 0.4877], ["Si", 0.0, 0.6667, 0.4877], ["Si", 0.0, 0.1667, 0.4877], ["C", 0.1667, 0.6667, 0.4739], ["C", 0.3333, 0.0, 0.4739], ["C", 0.1667, 0.1667, 0.4739], ["C", 0.3333, 0.5, 0.4739], ["C", 0.5, 0.8333, 0.4739], ["C", 0.5, 0.3333, 0.4739], ["C", 0.6667, 0.6667, 0.4739], ["C", 0.8333, 0.0, 0.4739], ["C", 0.6667, 0.1667, 0.4739], ["C", 0.8333, 0.5, 0.4739], ["C", 0.0, 0.8333, 0.4739], ["C", 0.0, 0.3333, 0.4739], ["Si", 0.1667, 0.6667, 0.4328], ["Si", 0.3333, 0.0, 0.4328], ["Si", 0.1667, 0.1667, 0.4328], ["Si", 0.3333, 0.5, 0.4328], ["Si", 0.5, 0.8333, 0.4328], ["Si", 0.5, 0.3333, 0.4328], ["Si", 0.6667, 0.6667, 0.4328], ["Si", 0.8333, 0.0, 0.4328], ["Si", 0.6667, 0.1667, 0.4328], ["Si", 0.8333, 0.5, 0.4328], ["Si", 0.0, 0.8333, 0.4328], ["Si", 0.0, 0.3333, 0.4328], ["C", 1.0, 0.5, 0.4192], ["C", 0.1667, 0.8333, 0.4192], ["C", 0.0, 0.0, 0.4192], ["C", 0.1667, 0.3333, 0.4192], ["C", 0.3333, 0.6667, 0.4192], ["C", 0.3333, 0.1667, 0.4192], ["C", 0.5, 0.5, 0.4192], ["C", 0.6667, 0.8333, 0.4192], ["C", 0.5, 1.0, 0.4192], ["C", 0.6667, 0.3333, 0.4192], ["C", 0.8333, 0.6667, 0.4192], ["C", 0.8333, 0.1667, 0.4192], ["Si", 1.0, 0.5, 0.3779], ["Si", 0.1667, 0.8333, 0.3779], ["Si", 0.0, 0.0, 0.3779], ["Si", 0.1667, 0.3333, 0.3779], ["Si", 0.3333, 0.6667, 0.3779], ["Si", 0.3333, 0.1667, 0.3779], ["Si", 0.5, 0.5, 0.3779], ["Si", 0.6667, 0.8333, 0.3779], ["Si", 0.5, 1.0, 0.3779], ["Si", 0.6667, 0.3333, 0.3779], ["Si", 0.8333, 0.6667, 0.3779], ["Si", 0.8333, 0.1667, 0.3779], ["C", 0.1667, 0.6667, 0.3641], ["C", 0.3333, 0.0, 0.3641], ["C", 0.1667, 0.1667, 0.3641], ["C", 0.3333, 0.5, 0.3641], ["C", 0.5, 0.8333, 0.3641], ["C", 0.5, 0.3333, 0.3641], ["C", 0.6667, 0.6667, 0.3641], ["C", 0.8333, 0.0, 0.3641], ["C", 0.6667, 0.1667, 0.3641], ["C", 0.8333, 0.5, 0.3641], ["C", 0.0, 0.8333, 0.3641], ["C", 0.0, 0.3333, 0.3641], ["H", 0.1667, 0.6667, 0.3408], ["H", 0.3333, 0.0, 0.3408], ["H", 0.1667, 0.1667, 0.3408], ["H", 0.3333, 0.5, 0.3408], ["H", 0.5, 0.8333, 0.3408], ["H", 0.5, 0.3333, 0.3408], ["H", 0.6667, 0.6667, 0.3408], ["H", 0.8333, 0.0, 0.3408], ["H", 0.6667, 0.1667, 0.3408], ["H", 0.8333, 0.5, 0.3408], ["H", 0.0, 0.8333, 0.3408], ["H", 0.0, 0.3333, 0.3408], ["Si", 0.0016, 0.5038, 0.0001], ["Si", 0.1686, 0.8395, 0.999], ["Si", 0.0021, 0.0007, 0.0001], ["Si", 0.17, 0.3394, 0.9996], ["Si", 0.3376, 0.6741, 0.0011], ["Si", 0.3349, 0.1692, 1.0], ["Si", 0.5018, 0.5052, 0.9993], ["Si", 0.6662, 0.8386, 0.0009], ["Si", 0.5012, 0.0034, 0.9997], ["Si", 0.6686, 0.3335, 0.0003], ["Si", 0.8328, 0.6727, 0.9994], ["Si", 0.8363, 0.1697, 0.0003], ["C", 0.168, 0.6711, 0.013], ["C", 0.3352, 0.0033, 0.0136], ["C", 0.1678, 0.1705, 0.0129], ["C", 0.3352, 0.5048, 0.0136], ["C", 0.5015, 0.8384, 0.0144], ["C", 0.502, 0.3365, 0.0131], ["C", 0.6669, 0.6711, 0.0137], ["C", 0.836, 0.0027, 0.0136], ["C", 0.6682, 0.1678, 0.0139], ["C", 0.8342, 0.504, 0.0127], ["C", 0.0014, 0.835, 0.0139], ["C", 0.0025, 0.3374, 0.0137], ["Si", 0.1667, 0.6675, 0.0546], ["Si", 0.3336, 0.0005, 0.0547], ["Si", 0.1668, 0.1674, 0.0546], ["Si", 0.3337, 0.5007, 0.0548], ["Si", 0.5002, 0.8342, 0.0553], ["Si", 0.5003, 0.3338, 0.0546], ["Si", 0.6666, 0.6673, 0.0548], ["Si", 0.8339, 0.0003, 0.0548], ["Si", 0.6666, 0.1666, 0.0549], ["Si", 0.8335, 0.5009, 0.0545], ["Si", 0.0002, 0.8334, 0.0548], ["Si", 0.0006, 0.334, 0.0548], ["C", 0.1667, 0.5, 0.0685], ["C", 0.3333, 0.8333, 0.0685], ["C", 0.1667, 1.0, 0.0685], ["C", 0.3333, 0.3333, 0.0685], ["C", 0.5, 0.6667, 0.0685], ["C", 0.5, 0.1667, 0.0685], ["C", 0.6667, 0.5, 0.0685], ["C", 0.8333, 0.8333, 0.0685], ["C", 0.6667, 1.0, 0.0685], ["C", 0.8333, 0.3333, 0.0685], ["C", 0.0, 0.6667, 0.0685], ["C", 0.0, 0.1667, 0.0685], ["Si", 0.1667, 0.5, 0.1098], ["Si", 0.3333, 0.8333, 0.1098], ["Si", 0.1667, 1.0, 0.1098], ["Si", 0.3333, 0.3333, 0.1098], ["Si", 0.5, 0.6667, 0.1098], ["Si", 0.5, 0.1667, 0.1098], ["Si", 0.6667, 0.5, 0.1098], ["Si", 0.8333, 0.8333, 0.1098], ["Si", 0.6667, 1.0, 0.1098], ["Si", 0.8333, 0.3333, 0.1098], ["Si", 0.0, 0.6667, 0.1098], ["Si", 0.0, 0.1667, 0.1098], ["C", 0.1667, 0.6667, 0.1235], ["C", 0.3333, 0.0, 0.1235], ["C", 0.1667, 0.1667, 0.1235], ["C", 0.3333, 0.5, 0.1235], ["C", 0.5, 0.8333, 0.1235], ["C", 0.5, 0.3333, 0.1235], ["C", 0.6667, 0.6667, 0.1235], ["C", 0.8333, 0.0, 0.1235], ["C", 0.6667, 0.1667, 0.1235], ["C", 0.8333, 0.5, 0.1235], ["C", 0.0, 0.8333, 0.1235], ["C", 0.0, 0.3333, 0.1235], ["Si", 0.1667, 0.6667, 0.1647], ["Si", 0.3333, 0.0, 0.1647], ["Si", 0.1667, 0.1667, 0.1647], ["Si", 0.3333, 0.5, 0.1647], ["Si", 0.5, 0.8333, 0.1647], ["Si", 0.5, 0.3333, 0.1647], ["Si", 0.6667, 0.6667, 0.1647], ["Si", 0.8333, 0.0, 0.1647], ["Si", 0.6667, 0.1667, 0.1647], ["Si", 0.8333, 0.5, 0.1647], ["Si", 0.0, 0.8333, 0.1647], ["Si", 0.0, 0.3333, 0.1647], ["C", 1.0, 0.5, 0.1783], ["C", 0.1667, 0.8333, 0.1783], ["C", 0.0, 0.0, 0.1783], ["C", 0.1667, 0.3333, 0.1783], ["C", 0.3333, 0.6667, 0.1783], ["C", 0.3333, 0.1667, 0.1783], ["C", 0.5, 0.5, 0.1783], ["C", 0.6667, 0.8333, 0.1783], ["C", 0.5, 1.0, 0.1783], ["C", 0.6667, 0.3333, 0.1783], ["C", 0.8333, 0.6667, 0.1783], ["C", 0.8333, 0.1667, 0.1783], ["Si", 1.0, 0.5, 0.2196], ["Si", 0.1667, 0.8333, 0.2196], ["Si", 0.0, 0.0, 0.2196], ["Si", 0.1667, 0.3333, 0.2196], ["Si", 0.3333, 0.6667, 0.2196], ["Si", 0.3333, 0.1667, 0.2196], ["Si", 0.5, 0.5, 0.2196], ["Si", 0.6667, 0.8333, 0.2196], ["Si", 0.5, 1.0, 0.2196], ["Si", 0.6667, 0.3333, 0.2196], ["Si", 0.8333, 0.6667, 0.2196], ["Si", 0.8333, 0.1667, 0.2196], ["C", 0.1667, 0.6667, 0.2333], ["C", 0.3333, 0.0, 0.2333], ["C", 0.1667, 0.1667, 0.2333], ["C", 0.3333, 0.5, 0.2333], ["C", 0.5, 0.8333, 0.2333], ["C", 0.5, 0.3333, 0.2333], ["C", 0.6667, 0.6667, 0.2333], ["C", 0.8333, 0.0, 0.2333], ["C", 0.6667, 0.1667, 0.2333], ["C", 0.8333, 0.5, 0.2333], ["C", 0.0, 0.8333, 0.2333], ["C", 0.0, 0.3333, 0.2333], ["H", 0.1667, 0.6667, 0.2567], ["H", 0.3333, 0.0, 0.2567], ["H", 0.1667, 0.1667, 0.2567], ["H", 0.3333, 0.5, 0.2567], ["H", 0.5, 0.8333, 0.2567], ["H", 0.5, 0.3333, 0.2567], ["H", 0.6667, 0.6667, 0.2567], ["H", 0.8333, 0.0, 0.2567], ["H", 0.6667, 0.1667, 0.2567], ["H", 0.8333, 0.5, 0.2567], ["H", 0.0, 0.8333, 0.2567], ["H", 0.0, 0.3333, 0.2567], ["O", 0.267, 0.0114, 0.7545], ["O", 0.864, 0.2911, 0.6987], ["Zr", 0.6625, 0.2869, 0.723], ["O", 0.8254, 0.6883, 0.9639], ["O", 0.8127, 0.0538, 0.792], ["Zr", 0.1732, 0.5107, 0.9398], ["O", 0.5014, 0.5052, 0.9642], ["Zr", 0.3685, 0.2169, 0.7678], ["O", 0.0201, 0.0756, 0.7456], ["O", 0.2813, 0.1088, 0.6889], ["O", 0.7011, 0.5177, 0.7905], ["O", 0.0325, 0.3354, 0.7457], ["O", 0.7104, 0.1322, 0.7456], ["O", 0.8351, 0.1996, 0.6345], ["Zr", 0.604, 0.5004, 0.6624], ["O", 0.2072, 0.8731, 0.9024], ["O", 0.6808, 0.8563, 0.6327], ["O", 0.6279, 0.6854, 0.6776], ["O", 0.1849, 0.8327, 0.6897], ["O", 0.3605, 0.4168, 0.7741], ["Zr", 0.0484, 0.5041, 0.721], ["O", 0.6322, 0.801, 0.9131], ["Zr", 0.1877, 0.0049, 0.9336], ["O", 0.0035, 0.006, 0.9122], ["O", 0.8395, 0.178, 0.9649], ["O", 0.7324, 0.2532, 0.8242], ["Zr", 0.8096, 0.2937, 0.9342], ["O", 0.5237, 0.2143, 0.8601], ["Zr", 0.2519, 0.8077, 0.7794], ["Zr", 0.6426, 0.1066, 0.8651], ["O", 0.5186, 0.2067, 0.7905], ["Zr", 0.4989, 0.8562, 0.934], ["O", 0.1644, 0.2802, 0.8761], ["O", 0.4684, 0.4598, 0.8952], ["O", 0.6714, 0.3586, 0.6324], ["Zr", 0.9161, 0.1489, 0.7198], ["O", 0.6768, 0.3815, 0.6852], ["Zr", 0.2233, 0.2318, 0.6633], ["O", 0.0019, 0.9874, 0.9642], ["O", 0.3204, 0.6046, 0.8538], ["O", 0.3326, 0.1662, 0.9641], ["Zr", 0.8777, 0.624, 0.7664], ["Zr", 0.8719, 0.5838, 0.8869], ["O", 0.436, 0.8341, 0.6863], ["O", 0.9238, 0.9386, 0.8341], ["O", 0.8677, 0.1587, 0.864], ["Zr", 0.999, 0.0743, 0.8728], ["O", 0.7708, 0.5334, 0.8505], ["Zr", 0.1165, 0.9569, 0.8203], ["Er", 0.0439, 0.2154, 0.7838], ["O", 0.2144, 0.5316, 0.6972], ["O", 0.3425, 0.6865, 0.9647], ["Zr", 0.356, 0.2643, 0.8705], ["O", 0.991, 0.0001, 0.6348], ["Zr", 0.4905, 0.6492, 0.883], ["Zr", 0.8344, 0.3586, 0.6585], ["O", 0.6817, 0.1258, 0.9095], ["Zr", 0.348, 0.5287, 0.8117], ["O", 0.9574, 0.5497, 0.6859], ["Zr", 0.7088, 0.8619, 0.818], ["Zr", 0.8219, 0.836, 0.9375], ["Zr", 0.8164, 0.8988, 0.6659], ["O", 0.8457, 0.7341, 0.9033], ["Zr", 0.3968, 0.6327, 0.6745], ["O", 0.5292, 0.3614, 0.7393], ["O", 0.4803, 0.9053, 0.8827], ["O", 0.4967, 0.5039, 0.6289], ["O", 0.0352, 0.7864, 0.7921], ["O", 0.6616, 0.8487, 0.9648], ["O", 0.3287, 0.1697, 0.6337], ["O", 0.0263, 0.122, 0.687], ["O", 0.5009, 0.7034, 0.7307], ["O", 0.7392, 0.4179, 0.9113], ["Er", 0.0669, 0.4067, 0.861], ["O", 0.3445, 0.1759, 0.9101], ["O", 0.1808, 0.0607, 0.8591], ["O", 0.6726, 0.3246, 0.9644], ["O", 0.5182, 0.0848, 0.7047], ["O", 0.1737, 0.8567, 0.9635], ["O", 0.8405, 0.4456, 0.7443], ["O", 0.3383, 0.6588, 0.6347], ["O", 0.007, 0.5011, 0.9637], ["O", 0.9302, 0.8178, 0.6854], ["O", 0.1027, 0.6819, 0.7478], ["O", 0.4916, 0.0153, 0.6343], ["O", 0.57, 0.6923, 0.7925], ["O", 0.3294, 0.6636, 0.9107], ["Zr", 0.56, 0.5866, 0.7538], ["Zr", 0.6286, 0.3785, 0.8251], ["O", 0.5941, 0.9639, 0.8274], ["O", 0.4432, 0.4007, 0.8336], ["O", 0.258, 0.8768, 0.8279], ["O", 0.0069, 0.4, 0.9108], ["O", 0.1694, 0.3321, 0.6329], ["Zr", 0.5505, 0.9188, 0.7236], ["Er", 0.5177, 0.3583, 0.9358], ["Er", 0.1066, 0.962, 0.7171], ["O", 0.1382, 0.3769, 0.818], ["O", 0.186, 0.8498, 0.6332], ["O", 0.0652, 0.6132, 0.8691], ["O", 0.1787, 0.3608, 0.9635], ["O", 0.7772, 0.7002, 0.7442], ["O", 0.7408, 0.9666, 0.7023], ["Zr", 0.3688, 0.9878, 0.67], ["O", 0.9911, 0.5224, 0.6328], ["O", 0.3948, 0.419, 0.6797], ["O", 0.278, 0.6514, 0.7925], ["O", 0.5001, 0.9931, 0.9638], ["Zr", 0.646, 0.0995, 0.7905], ["Zr", 0.268, 0.7964, 0.8698], ["Zr", 0.0202, 0.7223, 0.6612], ["O", 0.8225, 0.6657, 0.635], ["O", 0.1967, 0.1393, 0.7986], ["O", 0.4688, 0.9233, 0.7669], ["O", 0.6385, 0.7441, 0.853]]}, "structure_after_r2scan": {"lattice_angstrom": [[9.228, 5.328, 0.0], [-9.228, 5.328, 0.0], [0.0, 0.0, 45.866]], "sites_fractional": [["Si", 0.9986, 0.5027, 0.597], ["Si", 0.1698, 0.8365, 0.5978], ["Si", 0.0027, 0.0031, 0.5979], ["Si", 0.169, 0.3369, 0.5982], ["Si", 0.332, 0.6661, 0.5978], ["Si", 0.3397, 0.1751, 0.5969], ["Si", 0.4986, 0.5045, 0.5952], ["Si", 0.6682, 0.8367, 0.5978], ["Si", 0.4989, 0.002, 0.5991], ["Si", 0.6676, 0.3383, 0.5956], ["Si", 0.8333, 0.6705, 0.5979], ["Si", 0.8341, 0.1704, 0.5979], ["C", 0.1668, 0.6687, 0.5841], ["C", 0.3346, 0.0041, 0.5845], ["C", 0.169, 0.17, 0.5841], ["C", 0.3318, 0.502, 0.583], ["C", 0.4999, 0.8355, 0.585], ["C", 0.5027, 0.3388, 0.5825], ["C", 0.6683, 0.6707, 0.5837], ["C", 0.8353, 0.0037, 0.5846], ["C", 0.6659, 0.1682, 0.5843], ["C", 0.8343, 0.5047, 0.5833], ["C", 0.0016, 0.8355, 0.5845], ["C", 0.0016, 0.3366, 0.5845], ["Si", 0.1666, 0.6668, 0.5428], ["Si", 0.3334, 0.0005, 0.5429], ["Si", 0.167, 0.1672, 0.5428], ["Si", 0.3325, 0.5001, 0.5423], ["Si", 0.4999, 0.8337, 0.5432], ["Si", 0.5003, 0.334, 0.5419], ["Si", 0.6673, 0.6675, 0.5425], ["Si", 0.8337, 0.0008, 0.543], ["Si", 0.6661, 0.1662, 0.5429], ["Si", 0.8336, 0.5012, 0.5424], ["Si", 0.0003, 0.8336, 0.543], ["Si", 0.0005, 0.3339, 0.5429], ["C", 0.1667, 0.5, 0.529], ["C", 0.3333, 0.8333, 0.529], ["C", 0.1667, 1.0, 0.529], ["C", 0.3333, 0.3333, 0.529], ["C", 0.5, 0.6667, 0.529], ["C", 0.5, 0.1667, 0.529], ["C", 0.6667, 0.5, 0.529], ["C", 0.8333, 0.8333, 0.529], ["C", 0.6667, 1.0, 0.529], ["C", 0.8333, 0.3333, 0.529], ["C", 0.0, 0.6667, 0.529], ["C", 0.0, 0.1667, 0.529], ["Si", 0.1667, 0.5, 0.4877], ["Si", 0.3333, 0.8333, 0.4877], ["Si", 0.1667, 1.0, 0.4877], ["Si", 0.3333, 0.3333, 0.4877], ["Si", 0.5, 0.6667, 0.4877], ["Si", 0.5, 0.1667, 0.4877], ["Si", 0.6667, 0.5, 0.4877], ["Si", 0.8333, 0.8333, 0.4877], ["Si", 0.6667, 1.0, 0.4877], ["Si", 0.8333, 0.3333, 0.4877], ["Si", 0.0, 0.6667, 0.4877], ["Si", 0.0, 0.1667, 0.4877], ["C", 0.1667, 0.6667, 0.4739], ["C", 0.3333, 0.0, 0.4739], ["C", 0.1667, 0.1667, 0.4739], ["C", 0.3333, 0.5, 0.4739], ["C", 0.5, 0.8333, 0.4739], ["C", 0.5, 0.3333, 0.4739], ["C", 0.6667, 0.6667, 0.4739], ["C", 0.8333, 0.0, 0.4739], ["C", 0.6667, 0.1667, 0.4739], ["C", 0.8333, 0.5, 0.4739], ["C", 0.0, 0.8333, 0.4739], ["C", 0.0, 0.3333, 0.4739], ["Si", 0.1667, 0.6667, 0.4328], ["Si", 0.3333, 0.0, 0.4328], ["Si", 0.1667, 0.1667, 0.4328], ["Si", 0.3333, 0.5, 0.4328], ["Si", 0.5, 0.8333, 0.4328], ["Si", 0.5, 0.3333, 0.4328], ["Si", 0.6667, 0.6667, 0.4328], ["Si", 0.8333, 0.0, 0.4328], ["Si", 0.6667, 0.1667, 0.4328], ["Si", 0.8333, 0.5, 0.4328], ["Si", 0.0, 0.8333, 0.4328], ["Si", 0.0, 0.3333, 0.4328], ["C", 1.0, 0.5, 0.4192], ["C", 0.1667, 0.8333, 0.4192], ["C", 0.0, 0.0, 0.4192], ["C", 0.1667, 0.3333, 0.4192], ["C", 0.3333, 0.6667, 0.4192], ["C", 0.3333, 0.1667, 0.4192], ["C", 0.5, 0.5, 0.4192], ["C", 0.6667, 0.8333, 0.4192], ["C", 0.5, 1.0, 0.4192], ["C", 0.6667, 0.3333, 0.4192], ["C", 0.8333, 0.6667, 0.4192], ["C", 0.8333, 0.1667, 0.4192], ["Si", 1.0, 0.5, 0.3779], ["Si", 0.1667, 0.8333, 0.3779], ["Si", 0.0, 0.0, 0.3779], ["Si", 0.1667, 0.3333, 0.3779], ["Si", 0.3333, 0.6667, 0.3779], ["Si", 0.3333, 0.1667, 0.3779], ["Si", 0.5, 0.5, 0.3779], ["Si", 0.6667, 0.8333, 0.3779], ["Si", 0.5, 1.0, 0.3779], ["Si", 0.6667, 0.3333, 0.3779], ["Si", 0.8333, 0.6667, 0.3779], ["Si", 0.8333, 0.1667, 0.3779], ["C", 0.1667, 0.6667, 0.3641], ["C", 0.3333, 0.0, 0.3641], ["C", 0.1667, 0.1667, 0.3641], ["C", 0.3333, 0.5, 0.3641], ["C", 0.5, 0.8333, 0.3641], ["C", 0.5, 0.3333, 0.3641], ["C", 0.6667, 0.6667, 0.3641], ["C", 0.8333, 0.0, 0.3641], ["C", 0.6667, 0.1667, 0.3641], ["C", 0.8333, 0.5, 0.3641], ["C", 0.0, 0.8333, 0.3641], ["C", 0.0, 0.3333, 0.3641], ["H", 0.1667, 0.6667, 0.3408], ["H", 0.3333, 0.0, 0.3408], ["H", 0.1667, 0.1667, 0.3408], ["H", 0.3333, 0.5, 0.3408], ["H", 0.5, 0.8333, 0.3408], ["H", 0.5, 0.3333, 0.3408], ["H", 0.6667, 0.6667, 0.3408], ["H", 0.8333, 0.0, 0.3408], ["H", 0.6667, 0.1667, 0.3408], ["H", 0.8333, 0.5, 0.3408], ["H", 0.0, 0.8333, 0.3408], ["H", 0.0, 0.3333, 0.3408], ["Si", 0.9994, 0.4993, 0.0005], ["Si", 0.1672, 0.8329, 0.0002], ["Si", 0.9992, 0.9943, 0.9996], ["Si", 0.1678, 0.3343, 0.9998], ["Si", 0.3355, 0.6681, 0.0002], ["Si", 0.3316, 0.1633, 0.0002], ["Si", 0.501, 0.4988, 0.9986], ["Si", 0.6658, 0.8342, 0.0005], ["Si", 0.5001, 0.9974, 0.9996], ["Si", 0.6673, 0.3276, 0.0002], ["Si", 0.8319, 0.6659, 0.0003], ["Si", 0.8356, 0.1648, 0.0012], ["C", 0.1672, 0.6659, 0.0133], ["C", 0.3344, 0.9988, 0.0137], ["C", 0.165, 0.1652, 0.0127], ["C", 0.3349, 0.5001, 0.0131], ["C", 0.4999, 0.8327, 0.014], ["C", 0.5004, 0.331, 0.0129], ["C", 0.6654, 0.6663, 0.0134], ["C", 0.8348, 0.9979, 0.0137], ["C", 0.6669, 0.1628, 0.014], ["C", 0.8322, 0.4982, 0.0131], ["C", 0.0001, 0.8303, 0.0141], ["C", 0.0014, 0.3335, 0.014], ["Si", 0.1667, 0.6666, 0.0547], ["Si", 0.3338, 0.9998, 0.0548], ["Si", 0.166, 0.1664, 0.0545], ["Si", 0.3338, 0.5002, 0.0545], ["Si", 0.4999, 0.8331, 0.055], ["Si", 0.5001, 0.3329, 0.0544], ["Si", 0.666, 0.6665, 0.0546], ["Si", 0.8337, 0.9993, 0.0549], ["Si", 0.6662, 0.1657, 0.0549], ["Si", 0.8331, 0.4997, 0.0547], ["Si", 0.9999, 0.8328, 0.0549], ["Si", 0.0005, 0.3336, 0.055], ["C", 0.1667, 0.5, 0.0685], ["C", 0.3333, 0.8333, 0.0685], ["C", 0.1667, 1.0, 0.0685], ["C", 0.3333, 0.3333, 0.0685], ["C", 0.5, 0.6667, 0.0685], ["C", 0.5, 0.1667, 0.0685], ["C", 0.6667, 0.5, 0.0685], ["C", 0.8333, 0.8333, 0.0685], ["C", 0.6667, 1.0, 0.0685], ["C", 0.8333, 0.3333, 0.0685], ["C", 0.0, 0.6667, 0.0685], ["C", 0.0, 0.1667, 0.0685], ["Si", 0.1667, 0.5, 0.1098], ["Si", 0.3333, 0.8333, 0.1098], ["Si", 0.1667, 1.0, 0.1098], ["Si", 0.3333, 0.3333, 0.1098], ["Si", 0.5, 0.6667, 0.1098], ["Si", 0.5, 0.1667, 0.1098], ["Si", 0.6667, 0.5, 0.1098], ["Si", 0.8333, 0.8333, 0.1098], ["Si", 0.6667, 1.0, 0.1098], ["Si", 0.8333, 0.3333, 0.1098], ["Si", 0.0, 0.6667, 0.1098], ["Si", 0.0, 0.1667, 0.1098], ["C", 0.1667, 0.6667, 0.1235], ["C", 0.3333, 0.0, 0.1235], ["C", 0.1667, 0.1667, 0.1235], ["C", 0.3333, 0.5, 0.1235], ["C", 0.5, 0.8333, 0.1235], ["C", 0.5, 0.3333, 0.1235], ["C", 0.6667, 0.6667, 0.1235], ["C", 0.8333, 0.0, 0.1235], ["C", 0.6667, 0.1667, 0.1235], ["C", 0.8333, 0.5, 0.1235], ["C", 0.0, 0.8333, 0.1235], ["C", 0.0, 0.3333, 0.1235], ["Si", 0.1667, 0.6667, 0.1647], ["Si", 0.3333, 0.0, 0.1647], ["Si", 0.1667, 0.1667, 0.1647], ["Si", 0.3333, 0.5, 0.1647], ["Si", 0.5, 0.8333, 0.1647], ["Si", 0.5, 0.3333, 0.1647], ["Si", 0.6667, 0.6667, 0.1647], ["Si", 0.8333, 0.0, 0.1647], ["Si", 0.6667, 0.1667, 0.1647], ["Si", 0.8333, 0.5, 0.1647], ["Si", 0.0, 0.8333, 0.1647], ["Si", 0.0, 0.3333, 0.1647], ["C", 1.0, 0.5, 0.1783], ["C", 0.1667, 0.8333, 0.1783], ["C", 0.0, 0.0, 0.1783], ["C", 0.1667, 0.3333, 0.1783], ["C", 0.3333, 0.6667, 0.1783], ["C", 0.3333, 0.1667, 0.1783], ["C", 0.5, 0.5, 0.1783], ["C", 0.6667, 0.8333, 0.1783], ["C", 0.5, 1.0, 0.1783], ["C", 0.6667, 0.3333, 0.1783], ["C", 0.8333, 0.6667, 0.1783], ["C", 0.8333, 0.1667, 0.1783], ["Si", 1.0, 0.5, 0.2196], ["Si", 0.1667, 0.8333, 0.2196], ["Si", 0.0, 0.0, 0.2196], ["Si", 0.1667, 0.3333, 0.2196], ["Si", 0.3333, 0.6667, 0.2196], ["Si", 0.3333, 0.1667, 0.2196], ["Si", 0.5, 0.5, 0.2196], ["Si", 0.6667, 0.8333, 0.2196], ["Si", 0.5, 1.0, 0.2196], ["Si", 0.6667, 0.3333, 0.2196], ["Si", 0.8333, 0.6667, 0.2196], ["Si", 0.8333, 0.1667, 0.2196], ["C", 0.1667, 0.6667, 0.2333], ["C", 0.3333, 0.0, 0.2333], ["C", 0.1667, 0.1667, 0.2333], ["C", 0.3333, 0.5, 0.2333], ["C", 0.5, 0.8333, 0.2333], ["C", 0.5, 0.3333, 0.2333], ["C", 0.6667, 0.6667, 0.2333], ["C", 0.8333, 0.0, 0.2333], ["C", 0.6667, 0.1667, 0.2333], ["C", 0.8333, 0.5, 0.2333], ["C", 0.0, 0.8333, 0.2333], ["C", 0.0, 0.3333, 0.2333], ["H", 0.1667, 0.6667, 0.2567], ["H", 0.3333, 0.0, 0.2567], ["H", 0.1667, 0.1667, 0.2567], ["H", 0.3333, 0.5, 0.2567], ["H", 0.5, 0.8333, 0.2567], ["H", 0.5, 0.3333, 0.2567], ["H", 0.6667, 0.6667, 0.2567], ["H", 0.8333, 0.0, 0.2567], ["H", 0.6667, 0.1667, 0.2567], ["H", 0.8333, 0.5, 0.2567], ["H", 0.0, 0.8333, 0.2567], ["H", 0.0, 0.3333, 0.2567], ["O", 0.2507, 0.966, 0.7517], ["O", 0.843, 0.2382, 0.6983], ["Zr", 0.6424, 0.2223, 0.7229], ["O", 0.8258, 0.6723, 0.9646], ["O", 0.7939, 0.9955, 0.793], ["Zr", 0.1598, 0.4985, 0.9404], ["O", 0.5029, 0.4916, 0.9633], ["Zr", 0.3506, 0.1599, 0.7689], ["O", 0.9918, 0.0133, 0.7464], ["O", 0.268, 0.055, 0.6814], ["O", 0.6828, 0.4566, 0.7896], ["O", 0.0131, 0.2776, 0.7459], ["O", 0.6916, 0.0691, 0.7457], ["O", 0.8331, 0.1855, 0.6335], ["Zr", 0.5295, 0.3897, 0.6611], ["O", 0.1858, 0.8377, 0.9039], ["O", 0.6766, 0.8352, 0.6334], ["O", 0.5971, 0.597, 0.6789], ["O", 0.1717, 0.7807, 0.6914], ["O", 0.3426, 0.3577, 0.7748], ["Zr", 0.0253, 0.4451, 0.7209], ["O", 0.6119, 0.7591, 0.9144], ["Zr", 0.175, 0.982, 0.9357], ["O", 0.9843, 0.9563, 0.9111], ["O", 0.8401, 0.1681, 0.9658], ["O", 0.7157, 0.1968, 0.8237], ["Zr", 0.7888, 0.2556, 0.934], ["O", 0.512, 0.1653, 0.8606], ["Zr", 0.2338, 0.7461, 0.7818], ["Zr", 0.6299, 0.0598, 0.8649], ["O", 0.4968, 0.1432, 0.7917], ["Zr", 0.5045, 0.8532, 0.9328], ["O", 0.1512, 0.2345, 0.8781], ["O", 0.4527, 0.4166, 0.8956], ["O", 0.6699, 0.3499, 0.6317], ["Zr", 0.895, 0.0903, 0.7201], ["O", 0.6402, 0.3074, 0.6843], ["Zr", 0.1781, 0.167, 0.6586], ["O", 0.9962, 0.9738, 0.9637], ["O", 0.3021, 0.5332, 0.8546], ["O", 0.3238, 0.155, 0.9644], ["Zr", 0.8642, 0.5666, 0.7664], ["Zr", 0.8531, 0.5336, 0.8875], ["O", 0.4243, 0.7631, 0.6863], ["O", 0.9053, 0.8846, 0.8354], ["O", 0.856, 0.1203, 0.8657], ["Zr", 0.9852, 0.0314, 0.8722], ["O", 0.7598, 0.4788, 0.8499], ["Zr", 0.0963, 0.9006, 0.8208], ["Er", 0.0201, 0.1549, 0.7839], ["O", 0.1802, 0.4797, 0.6928], ["O", 0.336, 0.6748, 0.9636], ["Zr", 0.3429, 0.2177, 0.8716], ["O", 0.0143, 0.0084, 0.6337], ["Zr", 0.4704, 0.6048, 0.8851], ["Zr", 0.8194, 0.327, 0.6592], ["O", 0.6619, 0.0688, 0.9121], ["Zr", 0.3274, 0.4636, 0.8129], ["O", 0.9296, 0.5058, 0.6874], ["Zr", 0.6896, 0.8039, 0.8192], ["Zr", 0.8062, 0.8008, 0.9369], ["Zr", 0.7593, 0.791, 0.6676], ["O", 0.8154, 0.6766, 0.9042], ["Zr", 0.3535, 0.5565, 0.6677], ["O", 0.5087, 0.2971, 0.7392], ["O", 0.4664, 0.8684, 0.8825], ["O", 0.4896, 0.5043, 0.6306], ["O", 0.0185, 0.7311, 0.7922], ["O", 0.6638, 0.8427, 0.9642], ["O", 0.3585, 0.2009, 0.6326], ["O", 0.0342, 0.0919, 0.6915], ["O", 0.4892, 0.6473, 0.7355], ["O", 0.7069, 0.3626, 0.9093], ["Er", 0.0621, 0.3661, 0.8625], ["O", 0.341, 0.1373, 0.911], ["O", 0.168, 0.0185, 0.8585], ["O", 0.6686, 0.3126, 0.9643], ["O", 0.4958, 0.0171, 0.7059], ["O", 0.171, 0.8431, 0.9645], ["O", 0.8191, 0.3851, 0.744], ["O", 0.3215, 0.6521, 0.6333], ["O", 0.0033, 0.4979, 0.9642], ["O", 0.9293, 0.7882, 0.6861], ["O", 0.0869, 0.6143, 0.7499], ["O", 0.4875, 0.0001, 0.6348], ["O", 0.5531, 0.629, 0.795], ["O", 0.3065, 0.635, 0.9083], ["Zr", 0.5469, 0.5243, 0.756], ["Zr", 0.6141, 0.3222, 0.8254], ["O", 0.5774, 0.9105, 0.8281], ["O", 0.4276, 0.3406, 0.8333], ["O", 0.2398, 0.8255, 0.8283], ["O", 0.9835, 0.3738, 0.9113], ["O", 0.1773, 0.3351, 0.6342], ["Zr", 0.5314, 0.8494, 0.724], ["Er", 0.5048, 0.3308, 0.9367], ["Er", 0.1053, 0.9358, 0.7146], ["O", 0.1151, 0.313, 0.8192], ["O", 0.1755, 0.8299, 0.634], ["O", 0.0511, 0.5717, 0.8687], ["O", 0.1725, 0.3525, 0.9636], ["O", 0.7601, 0.6381, 0.7444], ["O", 0.7236, 0.8993, 0.7028], ["Zr", 0.359, 0.9246, 0.6705], ["O", 0.9802, 0.5023, 0.6332], ["O", 0.3458, 0.3536, 0.6795], ["O", 0.26, 0.5924, 0.7954], ["O", 0.4991, 0.9843, 0.9637], ["Zr", 0.6242, 0.0387, 0.7907], ["Zr", 0.2467, 0.7568, 0.8735], ["Zr", 0.0113, 0.6848, 0.662], ["O", 0.8376, 0.6777, 0.6345], ["O", 0.1703, 0.0777, 0.7977], ["O", 0.4467, 0.8636, 0.7678], ["O", 0.6192, 0.6985, 0.8553]]}, "definitions": "The barrier for holes is the channel's valence edge less the insulator's, and that for electrons is the insulator's conduction edge less the channel's. By our own rule, the glass's valence edge passes over one filled level for every 20 anions, which in oxides usually puts it 0.2 to 0.7 eV under the highest, and with nitrogen can put it further. Its conduction edge passes over up to as many empty levels that are spread over fewer than ten atoms.", "run_times": ["r²SCAN and HSE06 on the channel's crystal in our DFT code (8 atoms): 8 s on 16 vCPUs (Intel Xeon).", "melt, quench and vibrations of the glass with PET-MAD, 6 runs (103 atoms): 2,285 to 2,476 s each on 4 vCPUs (AMD EPYC).", "r²SCAN relaxation of the glass in our DFT code, 6 runs (103 atoms): 302 to 1,000 s each on 16 vCPUs (AMD EPYC, Intel Xeon).", "levels of the glass in our DFT code, once with HSE06 and twice with dielectric-dependent PBE0, 6 runs (103 atoms): 288 to 442 s each on 16 vCPUs (AMD EPYC, Intel Xeon).", "melt and quench of the insulator on the channel with PET-MAD, 10 runs (283 atoms): 792 to 1,653 s each on 16 vCPUs (AMD EPYC, Intel Xeon).", "r²SCAN relaxation of the stack in our DFT code, 10 runs (379 atoms): 238 to 551 s each on 16 vCPUs (AMD EPYC)."]}